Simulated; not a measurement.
{"formula": "Zr6CoZn5", "space_group": "Immm", "property": "plasma frequency and Fermi velocity", "method": {"name": "r²SCAN", "program": "The DFT code and BoltzTraP2 26.3.1", "known_error": "In our tests on 28 metals, its plasma frequencies missed the measured ones by 13% in the median and were mostly too high, most of all in the magnets Fe and FeSn, at 1.7 and 2.6 times the measured."}, "notes": ["BoltzTraP2 interpolated the bands from 1098 irreducible k-points. The sums over the Fermi surface are at 300 K, without spin–orbit coupling, averaged over magnetic domains. The plasma frequency is Drude's, unscreened. All electrons are taken to have one mean free path λ, which isn't calculated. Correlations that make electrons heavier are left out.", "These are the figures of the magnetic order that is given, and can change much with that order.", "The remaining notes are on the crystal's structure and ground state.", "r²SCAN puts the magnetic metals Cr, Fe and Co too low in energy beside many of their compounds, so one that has been made can seem unstable, most of all where that element is among its competing phases.", "r²SCAN can give a metal moments that are too large, or that the real one lacks, and can choose the wrong order."], "values": {"plasma_frequency_eV": 2.33, "rms_fermi_velocity_1e5_m_per_s": 2.66, "resistivity_times_mean_free_path_1e-16_ohm_m2": 25.4, "lowest_plasma_frequency_eV": 2.12, "highest_plasma_frequency_eV": 2.46, "resistivity_times_mean_free_path_along_best_axis_1e-16_ohm_m2": 22.5, "resistivity_times_mean_free_path_along_worst_axis_1e-16_ohm_m2": 29.7}, "structure": {"cell": {"a": 4.677, "b": 6.625, "c": 14.022}, "sites": [["Zr", "4g", 0, 0.2441, 0], ["Zr", "8l", 0, 0.2533, 0.3359], ["Co", "2b", 0, 0.5, 0.5], ["Zn", "2c", 0.5, 0.5, 0], ["Zn", "4i", 0, 0, 0.1684], ["Zn", "4j", 0.5, 0, 0.3333]], "relaxed_in": "r²SCAN", "starting_structure": "a calculated one from the Alexandria database"}, "ground_state": {"method": "r²SCAN", "program": "dft", "energy_above_hull_meV_per_atom": 14, "magnetic_order": "antiferromagnetic"}, "notes_on_the_results": {"notes": ["The plasma frequency is 2.46 eV along b, 2.40 along a and 2.12 along c, with a root mean square of 2.33. On their own k-mesh, these sums have 0.53 states per eV and atom at the Fermi level.", "The resistivity times λ is 22.5 × 10⁻¹⁶ Ω m² along b, 24.9 along a and 29.7 along c, with a harmonic mean of 25.4."]}, "run_times": {"this_property": ["r²SCAN single point with band energies, 9 runs (24 atoms, 216 k-points, spin-polarised): from 67 s (bands at 60 k-points) to 4.1 min (bands at 320 k-points) on 16 vCPUs (AMD EPYC), summing to 23 min.", "BoltzTraP2, band interpolation and Boltzmann transport, 4 runs (24 atoms, 24 bands): from 4 s (60 irreducible k-points) to 8 s (1,098 irreducible k-points) on 4 vCPUs (Intel Xeon), summing to 21 s.", "Together these used 6.2 vCPU-hours."]}}